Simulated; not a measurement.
{"formula": "GdSbI6", "space_group": "C2", "property": "one free layer's structure and bands, and the energy to peel it off the crystal", "method": {"name": "r²SCAN+rVV10, with HSE06 for the gap that is marked so", "program": "dft", "known_error": "Layers with moments or a Hubbard U are all but untested against measurement, and in our tests of r²SCAN+rVV10 on others its exfoliation energies lay within the wide scatter of measurements for three crystals and 35% under the one measurement for a fourth, the gaps of 11 monolayers were on average a fifth narrower than tunnelling spectra give on a substrate (which itself narrows them), and the ionisation energies of three dichalcogenides were within 0.15 eV of the usual values on a substrate, so that with the narrow gaps their affinities came out 0.4 to 0.6 eV too large, while wide-gap BN's ionisation energy was 1.5 eV too small. Those tests were all without HSE06."}, "notes": ["Here k is in the reciprocal vectors of the layer's cell.", "The layer's other figures leave out spin–orbit coupling.", "The free layer keeps the order of spins that it has within the crystal, and no other was tried.", "The shortest contact between the crystal's layers is I–I.", "The layer was relaxed with about 14 Å of vacuum between its images, keeping its symmetry, and wasn't tested for distortions or unstable vibrations. Its cell is converged to about 0.3% by its stress, with any steps made between relaxations in fixed cells.", "The space group and the ground state are the bulk crystal's, as are the sizes of the errors in the later notes, though their warnings about the method hold for the layer too.", "The remaining notes are on the crystal's structure and ground state.", "The gap of a halide in r²SCAN+rVV10 is typically 25 to 35% too narrow, by our tests.", "With spin–orbit coupling a gap in r²SCAN+rVV10 is usually too narrow, so it needn't be nearer the real one than the gap without.", "r²SCAN+rVV10 can choose the wrong magnetic order, or give one to a crystal that really has none."], "caution": "Some of these results are doubtful; see the notes after them.", "values": {"exfoliation_energy_meV_per_Å2": 11.4, "exfoliation_energy_meV_per_atom": 70, "exfoliation_energy_from_a_better_stacking_meV_per_Å2": 11.7, "layer_band_gap_eV": 2.43, "layer_gap_is_direct": null, "layer_least_direct_gap_within_one_spin_eV": 2.47, "layer_least_direct_gap_at": "a point 0.5 of the way from Γ to M", "layer_band_gap_hse06_eV": 3.4, "layer_band_gap_with_spin_orbit_eV": 2.08, "layer_ionisation_energy_eV": 6.49, "layer_electron_affinity_eV": 4.06, "layer_magnetic_order": "ferromagnetic", "layer_net_moment_μB_per_formula_unit": 7.0, "layer_thickness_between_outermost_nuclei_Å": 3.52, "layer_strain_when_freed_percent": {"least": 0.3, "greatest": 0.4}, "layer_spacing_in_the_crystal_Å": 6.95, "shortest_contact_between_layers_Å": 4.24}, "structure": {"free_layer": {"layer_group_in_its_standard_setting": "p312", "cell": {"a": 7.54, "b": 7.54, "gamma": 120.0}, "columns": ["element", "x", "y", "height_Å", "moment_within_its_sphere_μB"], "atoms": [["Gd", 0.0, 0.0, 0.0, 7.01], ["Sb", 0.3333, 0.6667, 0.0, 0.0], ["I", 0.0099, 0.674, -1.758, -0.01], ["I", 0.326, 0.336, -1.758, -0.01], ["I", 0.664, 0.9901, -1.758, -0.01], ["I", 0.0099, 0.336, 1.758, -0.01], ["I", 0.326, 0.9901, 1.758, -0.01], ["I", 0.664, 0.674, 1.758, -0.01]], "relaxed_in": "r²SCAN+rVV10"}, "bulk_crystal": {"cell": {"a": 7.519, "b": 13.012, "c": 7.381, "beta": 109.67}, "sites": [["Gd", "2a", 0, 0, 0], ["Sb", "2a", 0, 0.6667, 0], ["I", "4c", 0.2426, 0.8324, 0.2557], ["I", "4c", 0.246, 0.6648, 0.7494], ["I", "4c", 0.2499, 0.0036, 0.7484]], "relaxed_in": "r²SCAN+rVV10", "starting_structure": "a calculated one from the Open Quantum Materials Database"}}, "ground_state": {"method": "r²SCAN+rVV10", "program": "dft", "energy_above_hull_meV_per_atom": 4, "magnetic_order": "ferromagnetic", "kind_of_order_is_decided_in_this_method": false}, "notes_on_the_results": {"notes": ["By an estimate from runs of rigid layers, the crystal would gain 0.3 meV/Å² by sliding its layers to another stacking.", "The layer's gap comes out indirect, with its valence top at a point near k = (0.22, 0.03) and its conduction bottom at M, but by under 0.1 eV, too little for the method to settle.", "In HSE06, by the DFT code, at the same positions and without spin–orbit coupling, the layer's gap is 3.40 eV. The crystal's gap in HSE06 is 2.99 eV.", "In the DFT code's r²SCAN+rVV10, the layer's gap is 2.08 eV with spin–orbit coupling and 2.43 eV without. The run with the coupling was started with the spins along the layer's normal.", "The remaining notes are on the crystal's structure and ground state.", "The magnetic order is undecided, since the lowest states are too close to rank with confidence. The spins lie 7.4 Å or more apart and hardly couple, so they would be paramagnetic at all but the lowest temperatures."]}, "run_times": {"this_property": ["r²SCAN+rVV10 single point, 2 runs (8 atoms, 36 k-points, spin-polarised): 19 to 27 s each on 4 vCPUs.", "r²SCAN+rVV10 single point, 6 runs (8 atoms, spin-polarised): from 18 s to 39 s (both of those: 36 k-points) on 4 vCPUs, summing to 3.1 min.", "r²SCAN+rVV10 relaxation in a fixed cell, 4 runs (8 atoms, 9 k-points, spin-polarised, cell with vacuum): from 24 s to 2.4 min (both of those: 4 steps) on 4 vCPUs, summing to 4.6 min.", "r²SCAN+rVV10 single point with band energies, 7 runs (8 atoms, spin-polarised, cell with vacuum): from 19 s (12 k-points, bands at 14 k-points) to 71 s (9 k-points, bands at 40 k-points) on 16 vCPUs (Intel Xeon), summing to 6.3 min.", "HSE06 single point with band energies (8 atoms, 12 k-points, bands at 3 k-points, spin-polarised, cell with vacuum): 71 s on 32 vCPUs (Intel Xeon).", "HSE06 single point with band energies (8 atoms, 3×3×3 k-mesh, bands at 6 k-points, spin-polarised): 42 s on 16 vCPUs (AMD EPYC).", "r²SCAN+rVV10+SOC single point with band energies, 2 runs (8 atoms, 12 k-points, cell with vacuum): 66 s (bands at 14 k-points) and 2.0 min (with a search for the band edges over many further k-points) on 16 vCPUs (Intel Xeon).", "Together these used 3.9 vCPU-hours."]}}